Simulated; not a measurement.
{"molecule": "Hf(MeCp)Me", "what": "The cross section and rate for the ionisation of methyl(methylcyclopentadienyl)hafnium by electrons, with its polarisability, in the gas", "formula": "C7H10Hf", "ligands": {"MeCp": "methylcyclopentadienyl", "Me": "methyl"}, "about": "Each species is calculated as one molecule in vacuum, in its lowest form found. Molecules are chosen to fill series, and some have never been made.", "series": ["The ions of M(MeCp)Me, in the gas", "The ions of HfMeX, in the gas", "The ions of Hf(MeCp)X, in the gas", "The ions of Hf(MeCp)ₙMe, in the gas", "The ions of Hf(MeCp)₂₋ₙMeₙ, in the gas"], "method": {"structure": "The lowest form found of the neutral, a singlet, from starts that the learned potential OrbMol-v2 proposed. It was relaxed in ωB97X-D3(BJ), in PySCF.", "cross_section": "The binary-encounter-Bethe (BEB) model of Kim and Rudd (Phys. Rev. A 50, 3954), a formula with no fitted constant, on the binding and kinetic energies of Hartree–Fock orbitals from PySCF 2.15.1. Those are in def2-TZVP. The level with the largest share (96%) of the orbital that ωB97X-D3(BJ)'s ion lacks is moved to ωB97M-V's vertical ionisation energy, as is any that lies above that, and the others keep Hartree–Fock's energies, which are often too deep. The rates depend strongly on those levels, so they're rougher than the peak. It's the total over all the ions that a collision gives, but leaves out excitation followed by autoionisation. Orbitals of like energies are listed together. Atoms beyond Ne have that basis uncontracted, and SBKJC core potentials, after Huo and Kim (Chem. Phys. Lett. 319, 576). Ionisation from those cores is left out.", "on_G₀W₀'s_levels": "The same sum, on ωB97X-D3(BJ)'s orbitals in that basis, with their binding energies from PySCF's G₀W₀ (density-fitted, by analytic continuation), and with no level moved. Each estimates a band of the photoelectron spectrum, without spin–orbit coupling, though beyond about 20 eV a real band often breaks up into satellites. Levels that DFT puts deeper than 40 eV only keep DFT's energies, and are marked so. A level's make-up is Löwdin's, in the free atoms' orbitals. Each spin has levels of its own, which only roughly stand for the ion's multiplets.", "dipole_and_polarisability": "ωB97M-V without its VV10 term, in PySCF, with all electrons in x2c-TZVPPall and diffuse functions. The polarisability is the electronic part alone, from the dipole in small static fields."}, "checks_against_measurements": ["On 1 measured peak cross section of a transition metal's compound, BEB on Hartree–Fock's levels is off by 0.30 Å² (2.0%), but that is too few to judge. BEB on G₀W₀'s levels is off by 9.7%.", "The rates, and the cross sections away from the peak, aren't checked.", "On 23 measured first photoelectron bands of transition metals' compounds (mostly closed shells), G₀W₀ is off by a mean of 0.25 eV (2.6%) and at most 0.7 eV, which passes the limit of 5% that was set beforehand. Their deeper levels aren't checked.", "On 16 measured polarisabilities (of hydrides, halides, three metallocenes and OsO4), ωB97M-V is off by a mean of 0.31 Å³ (3.6%), which passes the limit of 6% that was set beforehand, as do its trends. It had no case like this one, so this counts as unchecked."], "doubts": ["Some of these results are doubtful; see the notes after them."], "vertical_ionisation_energy_eV": {"ωB97M-V": 6.33, "PBE0-D3(BJ)": 6.25, "r²SCAN-D4": 6.38, "B2GP-PLYP-D3(BJ)": 6.19, "CCSD(T)": 6.3}, "Hartree–Fock_orbitals_[binding_eV,kinetic_eV,electrons]": [[6.5, 23.0, 2, "moved to the ionisation energy"], [9.0, 29.4, 2], [9.3, 28.7, 2], [9.9, 30.7, 2], [13.7, 24.6, 4], [13.7, 34.8, 2], [14.2, 38.5, 2], [14.4, 26.3, 2], [15.0, 34.9, 4], [15.9, 28.6, 2], [16.1, 24.3, 2], [18.6, 30.8, 2], [19.9, 33.1, 2], [20.4, 35.0, 2], [23.8, 32.5, 2], [24.7, 39.2, 2], [26.3, 41.0, 2], [27.8, 38.0, 2], [32.1, 38.6, 2], [43.5, 43.4, 4], [44.2, 42.7, 2], [80.4, 33.1, 2], [305.5, 435.9, 14]], "BEB_cross_section_Å²": {"8 eV": 0.822, "10 eV": 2.02, "12 eV": 3.7, "15 eV": 6.07, "20 eV": 10.7, "30 eV": 17.0, "50 eV": 21.6, "70 eV": 22.3, "100 eV": 21.3, "200 eV": 16.5, "500 eV": 9.55, "1000 eV": 5.75}, "its_peak": {"eV": 67, "Å²": 22.3}, "BEB_rate_coefficient_for_Maxwellian_electrons_m³_per_s": {"kT = 2 eV": {"value": 2.4e-15, "with_the_methods'_highest_and_lowest_ionisation_energies": [2.4e-15, 2.6e-15]}, "kT = 3 eV": {"value": 1.1e-14, "with_the_methods'_highest_and_lowest_ionisation_energies": [1.1e-14, 1.2e-14]}, "kT = 5 eV": {"value": 4.8e-14, "with_the_methods'_highest_and_lowest_ionisation_energies": [4.7e-14, 4.9e-14]}, "kT = 10 eV": {"value": 1.9e-13, "with_the_methods'_highest_and_lowest_ionisation_energies": [1.9e-13, 1.9e-13]}}, "on_G₀W₀'s_levels": {"G₀W₀_levels_[binding_eV,kinetic_eV,electrons,make-up]": [[6.1, 22.1, 2, "54% Hf 5d, 41% Hf 6s"], [9.0, 31.4, 4, "78% C 2p"], [9.2, 30.2, 2, "87% C 2p"], [12.7, 36.1, 2, "72% C 2p, 26% H 1s"], [13.0, 24.9, 4, "57% C 2p, 38% H 1s"], [13.0, 39.3, 2, "87% C 2p"], [13.3, 27.7, 2, "74% C 2p"], [13.7, 35.3, 4, "73% C 2p, 24% H 1s"], [14.8, 24.8, 2, "76% C 2p"], [14.8, 29.2, 2, "62% C 2p, 32% H 1s"], [16.9, 32.7, 2, "62% C 2p, 21% H 1s"], [17.8, 32.5, 2, "53% C 2p, 25% H 1s"], [18.2, 35.8, 2, "52% C 2p, 23% C 2s"], [20.7, 33.3, 2, "51% C 2s, 41% H 1s"], [21.6, 40.1, 2, "46% C 2s, 29% C 2p"], [22.6, 41.8, 2, "54% C 2s, 30% C 2p"], [24.0, 38.8, 2, "57% C 2s, 23% C 2p"], [27.1, 39.1, 2, "64% C 2s, 23% C 2p"], [40.4, 43.3, 6, "98% Hf 5p", "DFT's"], [72.7, 33.6, 2, "97% Hf 5s", "DFT's"], [279.6, 435.4, 14, "99% C 1s", "DFT's"]], "BEB_cross_section_Å²": {"8 eV": 1.05, "10 eV": 2.47, "12 eV": 4.24, "15 eV": 7.25, "20 eV": 12.6, "30 eV": 19.5, "50 eV": 24.4, "70 eV": 24.9, "100 eV": 23.7, "200 eV": 18.2, "500 eV": 10.4, "1000 eV": 6.28}, "its_peak": {"eV": 65, "Å²": 25.0}, "BEB_rate_coefficient_for_Maxwellian_electrons_m³_per_s": {"kT = 2 eV": 3e-15, "kT = 3 eV": 1.3e-14, "kT = 5 eV": 5.6e-14, "kT = 10 eV": 2.2e-13}, "agreement": "Its first level, at 6.09 eV, is 2% below ωB97M-V's vertical ionisation energy without its spin–orbit shift. Its peak is 12% above that on Hartree–Fock's levels, and its rate at kT = 3 eV is 20% above theirs."}, "in_ωB97M-V": {"dipole_moment_D": 2.09, "mean_polarisability_Å³": 20.6}, "atoms_in_ωB97X-D3(BJ)_Å": "Hf 0.000 0.000 0.000; C -1.748 -0.892 1.589; C -1.438 0.408 2.066; C -0.825 0.746 3.396; C -1.852 1.331 1.072; C -2.432 0.607 -0.004; C -2.367 -0.771 0.316; H -1.559 -1.823 2.126; H -0.236 1.674 3.342; H -0.164 -0.060 3.749; H -1.611 0.892 4.156; H -1.759 2.416 1.140; H -2.864 1.038 -0.908; H -2.738 -1.592 -0.297; C 1.963 -0.132 -1.044; H 1.861 -0.467 -2.094; H 2.646 -0.847 -0.544; H 2.486 0.844 -1.068", "notes_on_the_results": {"doubts": ["In ωB97M-V, Hf(MeCp)Me is a mixture of spins (⟨S²⟩ is 0.40, against 0.00 for a pure singlet), and no energy is corrected for that."]}, "run_times": ["ωB97X-D3(BJ) relaxations of a neutral species, with its vibrations, and its single points in four functionals and with spin–orbit coupling, and its ions at that structure, its Hartree–Fock orbitals and its dipole in small fields, in PySCF (18 atoms): 3,175 s on 8 vCPUs (AMD EPYC).", "ωB97X-D3(BJ) single points of a neutral and its cation, with the neutral's Hartree–Fock orbitals and G0W0 levels, in PySCF (18 atoms): 292 s on 8 vCPUs (AMD EPYC)."]}